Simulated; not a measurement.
{"formula": "Y2WO4(TeO3)2", "space_group": "C2/c", "property": "spin–orbit splittings at the band edges", "method": {"name": "r²SCAN with spin–orbit coupling", "program": "dft", "known_error": "In our tests on 11 semiconductors with no atom heavier than tellurium, r²SCAN's split-off energies were typically 5% under the measured ones (in Carrier and Wei, arXiv:cond-mat/0403409), while its gaps are usually too narrow, and its spin splittings have had only one test against measurement (Sakano et al., arXiv:1205.3005)."}, "notes": ["The bands, and so the gap, were made self-consistent with spin–orbit coupling, with no atom moved.", "The crystal has an inversion, which with time reversal keeps every level twofold, so no band's spins are split.", "Coordinates of k are in the reciprocal axes of the conventional cell.", "The remaining notes are on the crystal's structure and ground state.", "In a wide-gap oxide of Ti, V, Nb, Ta, Mo or W, the gap in r²SCAN is typically 0 to 15% below the measured edge of absorption, by our tests."], "values": {"r²SCAN_gap_without_the_coupling_eV": 3.63, "r²SCAN_gap_with_the_coupling_eV": 3.59, "valence_top_at": "near k = (1, 0.11, 0)", "conduction_bottom_at": "near k = (0, 0.14, 0)", "valence_spin_splitting_meV": 0, "valence_spin_splitting_coefficient_α_eV_Å": 0, "conduction_spin_splitting_meV": 0, "conduction_spin_splitting_coefficient_α_eV_Å": 0}, "structure": {"cell": {"a": 12.526, "b": 5.43, "c": 11.728, "beta": 90.89}, "sites": [["Y", "8f", 0.0948, 0.2386, 0.4462], ["W", "4e", 0, 0.7068, 0.25], ["Te", "8f", 0.1947, 0.2502, 0.1438], ["O", "8f", 0.0127, 0.4084, 0.6031], ["O", "8f", 0.0793, 0.1098, 0.0608], ["O", "8f", 0.1056, 0.0788, 0.7834], ["O", "8f", 0.1248, 0.4099, 0.2664], ["O", "8f", 0.2226, 0.4682, 0.5497]], "relaxed_in": "r²SCAN", "starting_structure": "a guess, made by putting other elements into another crystal's structure, and relaxing or resizing it with learned potentials"}, "ground_state": {"method": "r²SCAN", "program": "dft", "energy_above_hull_meV_per_atom": 0, "magnetic_order": "none"}, "notes_on_the_results": {"notes": ["Without the coupling, neither edge is a threefold level that lies clear of the other bands, so no split-off energy is given."]}, "run_times": {"this_property": ["r²SCAN+SOC single point with band energies (30 atoms, 24 k-points, with a search for the band edges over many further k-points): 32 s on 16 vCPUs (AMD EPYC)."]}}